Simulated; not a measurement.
{"formula": "CsC3N3Se3", "space_group": "C2/c", "property": "relaxed structure and formation energy", "method": {"name": "r²SCAN+rVV10", "program": "dft", "known_error": "On layered crystals in our tests, it missed measured formation enthalpies by 0.08 eV per atom and volumes by 1.9% on average. Its competing phases and elements may have used any of our builds. Put on one zero, their energies agreed within 0.13 meV per atom in nine of ten, but about one magnetic run in fifty ended in another state."}, "notes": ["A learned potential took the relaxation's first steps, and DFT finished it. No distortion of lower symmetry was looked for, except any that an order of spins or orbitals brings, so the crystal may be unstable against one.", "The hull is built from a list of measured and predicted phases of these elements, in the same method. Most of those were relaxed by a learned potential and then loosely by DFT, which in a few left the potential's cell as it was.", "A label such as C1 counts that element's sites, in the structure's order.", "Our list of phases has no other structure of this formula, so none was compared.", "The gap in r²SCAN+rVV10 is typically 20 to 30% too narrow, by our tests."], "structure": {"cell": {"a": 7.797, "b": 22.32, "c": 5.199, "beta": 93.12}, "sites": [["Cs", "4e", 0, 0.2219, 0.25], ["C", "4e", 0, 0.639, 0.25], ["C", "8f", 0.2156, 0.1235, 0.8192], ["N", "4e", 0, 0.6911, 0.25], ["N", "8f", 0.2314, 0.1684, 0.7084], ["Se", "4e", 0, 0.5574, 0.25], ["Se", "8f", 0.1846, 0.0574, 0.0126]], "relaxed_in": "r²SCAN+rVV10", "before_relaxation": {"source": "a calculated one from the Materials Project", "space_group": "C2/c", "cell": {"a": 8.498, "b": 21.652, "c": 5.785, "beta": 99.11}, "sites": [["Cs", "4e", 0, 0.2242, 0.25], ["C", "4e", 0, 0.6428, 0.25], ["C", "8f", 0.2216, 0.1196, 0.8179], ["N", "4e", 0, 0.697, 0.25], ["N", "8f", 0.2377, 0.1596, 0.6863], ["Se", "4e", 0, 0.558, 0.25], ["Se", "8f", 0.1937, 0.0602, 0.0319]]}}, "values": {"formation_energy_eV_per_atom": 0.122, "energy_above_hull_meV_per_atom": 400, "cohesive_energy_eV_per_atom": 4.52, "band_gap_eV": 1.71, "gap_is_direct": false, "least_direct_gap_eV": 1.73, "density_g_per_cm3": 3.29, "volume_Å3_per_atom": 22.58, "magnetic_order": "none", "dimensions_of_bonding": 2, "is_polar": false, "nearest_neighbours_Å": {"C–N": 1.16, "C–Se": 1.81, "Cs–N": 3.15}, "neighbours": {"Cs": "8 N at 3.15 to 3.63 Å and 2 C at 3.62 Å [2 more N at 3.96 Å]", "C1": "1 N at 1.16 Å and 1 Se at 1.82 Å (N–C–Se 180°)", "C2": "1 N at 1.17 Å, 1 Se at 1.81 Å (N–C–Se 175°) and 1 Cs at 3.62 Å", "N1": "1 C at 1.16 Å and 2 Cs at 3.24 Å", "N2": "1 C at 1.17 Å and 3 Cs (1 at 3.15, 1 at 3.22 and 1 at 3.63 Å)", "Se1": "1 C at 1.82 Å and 2 Se at 2.69 Å", "Se2": "1 C at 1.81 Å and 1 Se at 2.69 Å (C–Se–Se 96°)"}, "lowest_mixture_of_other_formulas": [{"formula": "N2", "space_group": "P4_2/mnm", "share_of_atoms": 0.3, "formation_energy_eV_per_atom": -0.047, "structure_is_from": "the Materials Project"}, {"formula": "C", "share_of_atoms": 0.3}, {"formula": "Cs2Se5", "space_group": "P2_12_12_1", "share_of_atoms": 0.233, "formation_energy_eV_per_atom": -0.75, "structure_is_from": "the Materials Project"}, {"formula": "CsSe4", "space_group": "Pbcm", "share_of_atoms": 0.167, "formation_energy_eV_per_atom": -0.534, "structure_is_from": "the Materials Project"}], "energy_above_that_mixture_meV_per_atom": 400}, "notes_on_the_results": {"notes": ["The strongest bonds, judged by their lengths, form layers, and the shortest contact between those is Se–Se at 3.65 Å.", "The formation energy is relative to bcc Cs, graphite, N₂ molecules and trigonal Se.", "No moments survive from a start with parallel spins.", "The band gap is indirect, from a point near k = (0.16, 0.09, 0.49) to the zone-boundary point k = (0.5, 0.5, 0). The least direct gap lies at a point near k = (0.12, 0.1, 0.45). Here k is in the reciprocal axes of the conventional cell."]}, "run_times": {"relaxation_and_ground_state": ["r²SCAN+rVV10 single point (20 atoms, 24 k-points, spin-polarised): 9 s on 16 vCPUs (AMD EPYC).", "r²SCAN+rVV10 relaxation, 3 runs (20 atoms): from 9 s (18 k-points, 2 steps) to 25 s (24 k-points, 11 steps) on 16 vCPUs (AMD EPYC), summing to 54 s.", "r²SCAN+rVV10 single point with band energies, 3 runs (20 atoms, 18 k-points): from 8 s (bands at 30 k-points) to 18 s (bands at 82 k-points) on 16 vCPUs (AMD EPYC), summing to 37 s.", "Together these used 27 vCPU-minutes."]}}